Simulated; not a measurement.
{"formula": "BaO3", "space_group": "Aea2", "property": "spin–orbit splittings at the band edges", "method": {"name": "r²SCAN with spin–orbit coupling", "program": "dft", "known_error": "In our tests on 11 semiconductors with no atom heavier than tellurium, r²SCAN's split-off energies were typically 5% under the measured ones (in Carrier and Wei, arXiv:cond-mat/0403409), while its gaps are usually too narrow, and its spin splittings have had only one test against measurement (Sakano et al., arXiv:1205.3005)."}, "notes": ["The bands, and so the gap, were made self-consistent with spin–orbit coupling, with no atom moved.", "Coordinates of k are in the reciprocal axes of the conventional cell.", "The remaining notes are on the crystal's structure and ground state.", "The gap in r²SCAN is typically 20 to 30% too narrow, by our tests."], "structure": {"cell": {"a": 5.863, "b": 7.225, "c": 6.33}, "sites": [["Ba", "4a", 0, 0, 0], ["O", "4a", 0, 0, 0.4721], ["O", "8b", 0.093, 0.1436, 0.6061]], "relaxed_in": "r²SCAN", "starting_structure": "a calculated one from the Open Quantum Materials Database"}, "values": {"r²SCAN_gap_without_the_coupling_eV": 2.99, "r²SCAN_gap_with_the_coupling_eV": 3.0, "valence_top_at": "zone-boundary point k = (0, 1, 0)", "conduction_bottom_at": "zone-boundary point k = (0, 1, 0)", "valence_spin_splitting_meV": 0, "valence_spin_splitting_coefficient_α_eV_Å": "under 0.05", "conduction_spin_splitting_meV": 0, "conduction_spin_splitting_coefficient_α_eV_Å": 0.06}, "ground_state": {"method": "r²SCAN", "program": "dft", "energy_above_hull_meV_per_atom": 103, "magnetic_order": "none"}, "notes_on_the_results": {"notes": ["Without the coupling, neither edge is a threefold level that lies clear of the other bands, so no split-off energy is given.", "Spins at the valence edge: the band's two branches lie within 1 meV of each other. Near the zone-boundary point k = (0, 1, 0) they have no splitting that is linear in k, or one with a coefficient under 0.05 eV Å.", "Spins at the conduction edge: the band's two branches lie within 1 meV of each other. Near the zone-boundary point k = (0, 1, 0) they part by 2αk, with a linear coefficient α of 0.06 eV Å along [1 0 0] and next to nothing across it. The spins circle round the point at right angles to k, in Rashba's pattern. Their component along any one axis makes up at most 82% of their squared length, with each direction of k weighted by its splitting squared. By the same measure, Rashba's pattern makes up 88%."]}, "run_times": {"this_property": ["r²SCAN+SOC single point with band energies (8 atoms, 72 k-points, with a search for the band edges over many further k-points): 16 s on 16 vCPUs (AMD EPYC)."]}}